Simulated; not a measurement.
{"formula": "La6Ir3Ge", "space_group": "P2_1/m", "property": "plasma frequency and Fermi velocity", "method": {"name": "r²SCAN", "program": "The DFT code and BoltzTraP2 26.3.1", "known_error": "In our tests on 28 metals, its plasma frequencies missed the measured ones by 13% in the median and were mostly too high, most of all in the magnets Fe and FeSn, at 1.7 and 2.6 times the measured."}, "notes": ["BoltzTraP2 interpolated the bands from 712 irreducible k-points. The sums over the Fermi surface are at 300 K, without spin–orbit coupling. The plasma frequency is Drude's, unscreened. All electrons are taken to have one mean free path λ, which isn't calculated. Correlations that make electrons heavier are left out."], "structure": {"cell": {"a": 11.823, "b": 4.307, "c": 12.205, "beta": 108.09}, "sites": [["La", "2e", 0.0397, 0.25, 0.3961], ["La", "2e", 0.1013, 0.25, 0.9386], ["La", "2e", 0.3769, 0.25, 0.5414], ["La", "2e", 0.5797, 0.25, 0.9072], ["La", "2e", 0.7072, 0.25, 0.2385], ["La", "2e", 0.7727, 0.25, 0.7359], ["Ir", "2e", 0.0553, 0.25, 0.166], ["Ir", "2e", 0.3425, 0.25, 0.9159], ["Ir", "2e", 0.8105, 0.25, 0.501], ["Ge", "2e", 0.4514, 0.25, 0.3061]], "relaxed_in": "r²SCAN", "starting_structure": "a calculated one from the Alexandria database"}, "values": {"plasma_frequency_eV": 1.66, "rms_fermi_velocity_1e5_m_per_s": 2.21, "resistivity_times_mean_free_path_1e-16_ohm_m2": 42.6, "lowest_plasma_frequency_eV": 1.37, "highest_plasma_frequency_eV": 1.8, "resistivity_times_mean_free_path_along_best_axis_1e-16_ohm_m2": 36.7, "resistivity_times_mean_free_path_along_worst_axis_1e-16_ohm_m2": 57.8}, "ground_state": {"method": "r²SCAN", "program": "dft", "energy_above_hull_meV_per_atom": 14, "magnetic_order": "none"}, "notes_on_the_results": {"notes": ["The plasma frequency is 1.80 eV along b, 1.78 at 5° from the normal to the bc plane and 1.37 at 5° from c, with a root mean square of 1.66. On their own k-mesh, these sums have 0.64 states per eV and atom at the Fermi level.", "The resistivity times λ is 36.7 × 10⁻¹⁶ Ω m² along b, 38.8 at 8° from the normal to the bc plane and 57.8 at 8° from c, with a harmonic mean of 42.6."]}, "run_times": {"this_property": ["r²SCAN single point with band energies, 7 runs (20 atoms, 84 k-points): from 26 s (bands at 39 k-points) to 2.4 min (bands at 320 k-points) on 16 vCPUs, summing to 9.9 min.", "BoltzTraP2, band interpolation and Boltzmann transport, 4 runs (20 atoms): from 4 s (9 bands, 39 irreducible k-points) to 7 s (10 bands, 712 irreducible k-points) on 4 vCPUs (AMD EPYC), summing to 19 s.", "Together these used 2.7 vCPU-hours."]}}